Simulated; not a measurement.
{"material": "amorphous SiO₂/largely crystalline HfO₂ with an oxide layer of 75% Na and 25% Ti", "family": "dipole layers between amorphous silica and largely crystalline hafnia", "design": {"dopant": "Ti", "codopant": "Na", "share": 75}, "added_cations_1e14_per_cm2": {"Na": 5.44, "Ti": 1.81}, "method": "Learned potentials made this structure. NEP89 quenched the two films, and PET-MAD relaxed them, and then, with every mass set to 25 u, melted the middle of the stack at 5000 K, held it at 3200 K for 4.5 ps, cooled it to 1400 K in 9 ps and then to 100 K, and relaxed it. r²SCAN at 500 eV (PAW, Γ point, dipole correction) then relaxed it for up to 12 steps, towards 0.12 eV/Å. Atoms tagged 0 stayed where the potentials put them, and those tagged 2 moved as one body. The undoped stacks' and crystalline oxides' values were calculated beforehand in the DFT code, with the same PAW files. A threshold shift is the vacuum step of a blank, which is the same stack with a layer of HfO₂, less this stack's.", "check_against_measurements": "This method missed its check: for six elements, differences between mean shifts were 0.32 V off, where 0.25 was allowed and predicting no change gives 0.44. That supports a large change's direction, and not its size. The other quantities are unchecked. No measured shift was compared for Na. Measured with Ti alone, in other stacks: about +0.25 V for 1 nm of its oxide (Maeng et al., Applied Physics Letters 96, 082905, 2010).", "limits": "There is no silicon channel, gate metal or fixed charge, and the layer was put at the interface by hand. The potentials have no explicit long-range electrostatics. PET-MAD's energies favour large dipoles more than r²SCAN's do, so it probably exaggerates differences between layers. The slab's free faces can set its gap. The melt's height is fixed by an assumed volume for each oxide, which the added thickness mostly repeats.", "note": "This is one small glass. Its step scatters from glass to glass by 0.6 to 1.2 V, depending on the layer, so only the mean of many is a prediction. A state's shares are as the DFT code divides it among the atoms, and another division would give other shares.", "zero_of_the_shifts": "The blank only adds HfO₂ to HfO₂, which should shift nothing, yet its vacuum step lies 0.26 ± 0.05 V from that of the stack with no layer, for an unknown cause. So the zero of these shifts is unsure by about that much, and those from the blank were mostly more negative than the measured ones.", "threshold_shift_of_all_cells_V": {"mean": -1.309, "standard_error": 0.075, "cells": 128, "mean_from_the_stack_with_no_layer": -1.045}, "r2SCAN": {"vacuum_step_hafnia_less_silica_eV": 0.663, "slab_gap_eV": 3.082, "highest_filled_state_shares": {"O": 0.94, "Si": 0.0, "Hf": 0.05, "Na": 0.01, "Ti": 0.0}, "lowest_empty_state_shares": {"O": 0.66, "Si": 0.27, "Hf": 0.0, "Na": 0.07, "Ti": 0.0}, "threshold_shift_V": -2.256, "largest_force_left_eV_per_angstrom": 0.37, "dopants": {"Na": {"effective_coordination_number": 3.71, "oxygen_bond_angstrom": 2.333, "share_of_its_oxygens_on_Si": 0.55, "share_of_its_oxygens_on_Hf": 0.5}, "Ti": {"effective_coordination_number": 4.05, "oxygen_bond_angstrom": 1.852, "share_of_its_oxygens_on_Si": 0.11, "share_of_its_oxygens_on_Hf": 0.89}}, "Si_O_Si_bridges": 46, "oxygens_on_one_Si": 4, "O_O_bonds": 0}, "structure_from_the_learned_potentials": {"cell_angstrom": [10.5, 10.5, 28.0], "elements": "O O O Si O Si O Si O O O Si Si O Si O Si O O Si O O O Si Si O O O Si Si O Si O Si O Si O Si O Si O O Si O Si O O O O Si O O O O O O O O O O Si O Si O Si O O O O O Si O O O O O Hf O Hf Hf Hf Hf O O O O Hf O O Hf O O Hf O O Hf O O Hf O O O Hf O O O O Hf O Hf Hf O O O Hf O Hf O Hf O Hf O O Hf O O O O O O O O O O Hf Hf O Hf O Hf O O Hf O O O O Na Ti Na O Ti O O Na Na O Na Na", "tags": "000101100101110000010110110111000110101010011011010010101100001101010001111121112211212122222212221121112121221222111212111222212112112122122112111111111111111", "positions_angstrom": [[5.747, 2.725, 7.438], [1.735, 3.892, 5.47], [0.318, 4.396, 7.616], [6.2, 3.112, 8.913], [6.294, 5.914, 7.298], [5.051, 4.045, 12.497], [2.229, 4.156, 9.56], [0.259, 4.372, 5.989], [9.318, 0.576, 5.208], [8.126, 5.496, 11.797], [5.131, 6.697, 5.203], [9.689, 8.797, 10.865], [0.882, 4.912, 9.071], [0.526, 1.738, 12.246], [8.843, 1.992, 5.868], [10.344, 5.91, 5.586], [7.461, 5.685, 8.4], [9.013, 8.357, 5.848], [1.593, 8.544, 7.572], [6.725, 9.131, 10.79], [6.5, 4.325, 5.248], [5.65, 8.946, 9.582], [9.862, 9.993, 11.93], [5.953, 2.95, 5.849], [1.578, 8.052, 9.076], [6.598, 7.846, 11.803], [3.918, 0.04, 8.435], [10.248, 4.909, 10.252], [9.726, 5.701, 11.593], [4.278, 9.006, 8.764], [9.634, 3.344, 5.378], [9.035, 6.769, 6.05], [1.346, 0.962, 8.24], [3.432, 3.25, 10.263], [5.91, 2.724, 12.067], [6.416, 5.857, 5.669], [0.502, 8.921, 9.889], [2.049, 9.017, 6.09], [6.691, 1.85, 9.765], [10.226, 0.905, 8.271], [6.927, 6.444, 9.708], [4.352, 7.884, 7.541], [3.193, 3.701, 6.198], [1.388, 6.467, 9.04], [6.824, 6.303, 11.336], [0.735, 9.336, 5.232], [3.066, 8.383, 9.72], [5.536, 5.438, 11.719], [9.304, 1.963, 7.437], [6.818, 1.594, 11.371], [8.743, 6.346, 7.623], [9.842, 10.011, 7.544], [3.546, 3.884, 11.806], [4.4, 3.028, 5.285], [8.237, 9.032, 10.167], [3.531, 5.275, 6.679], [4.86, 3.827, 9.549], [3.274, 1.722, 10.257], [7.236, 1.981, 5.533], [2.794, 10.474, 6.197], [9.833, 9.723, 5.944], [7.792, 6.409, 5.095], [9.798, 1.116, 11.49], [8.349, 1.746, 11.865], [3.943, 6.858, 6.305], [9.871, 1.064, 9.84], [7.516, 4.09, 8.718], [9.874, 7.309, 11.43], [2.828, 7.73, 5.492], [3.059, 2.506, 7.32], [2.815, 0.906, 7.55], [6.416, 0.014, 11.569], [2.152, 7.963, 19.215], [9.13, 2.795, 19.254], [1.994, 0.142, 18.457], [9.172, 7.874, 19.23], [0.443, 5.558, 22.475], [5.421, 2.752, 19.294], [8.998, 8.601, 16.435], [0.571, 1.489, 18.764], [2.194, 8.222, 21.37], [7.442, 5.559, 22.475], [5.0, 4.303, 14.044], [7.712, 10.077, 17.354], [7.444, 6.811, 20.891], [7.704, 2.166, 16.967], [9.192, 8.222, 21.373], [2.368, 2.67, 19.275], [7.441, 4.087, 21.087], [5.69, 2.971, 21.377], [0.442, 9.337, 21.087], [9.191, 4.411, 22.902], [7.444, 0.306, 22.481], [7.44, 1.56, 20.899], [3.989, 2.203, 17.202], [0.443, 0.305, 22.481], [5.697, 9.659, 22.902], [2.192, 4.409, 22.905], [5.864, 9.152, 17.526], [2.592, 5.39, 18.466], [7.445, 9.34, 21.084], [7.38, 4.707, 17.309], [9.223, 3.751, 17.404], [6.048, 9.821, 15.546], [5.687, 1.603, 22.854], [7.688, 4.698, 14.62], [2.191, 6.851, 22.843], [0.31, 6.889, 18.804], [5.692, 6.854, 22.845], [3.941, 5.558, 22.473], [6.314, 3.713, 15.71], [3.939, 4.085, 21.085], [9.19, 9.657, 22.905], [9.194, 1.601, 22.854], [2.318, 9.163, 17.059], [5.413, 5.472, 18.932], [3.883, 6.848, 18.786], [2.19, 1.599, 22.856], [7.329, 6.248, 18.678], [5.69, 4.413, 22.899], [3.995, 1.067, 18.789], [4.108, 10.096, 17.382], [3.912, 7.706, 16.966], [2.19, 2.968, 21.38], [0.442, 6.81, 20.89], [3.943, 6.811, 20.89], [2.195, 9.656, 22.9], [10.38, 5.218, 12.967], [9.195, 6.852, 22.847], [9.511, 0.258, 18.939], [9.46, 5.418, 18.589], [0.442, 1.558, 20.898], [6.358, 1.888, 14.821], [5.909, 0.187, 18.941], [9.19, 2.97, 21.379], [4.053, 3.925, 18.278], [3.939, 1.559, 20.898], [5.695, 8.222, 21.371], [10.144, 4.836, 15.906], [3.945, 0.306, 22.48], [3.947, 9.338, 21.087], [8.906, 10.178, 15.138], [7.769, 1.133, 18.812], [0.442, 4.085, 21.088], [5.722, 7.956, 19.21], [0.379, 8.108, 17.116], [2.093, 9.947, 15.377], [4.359, 6.288, 15.238], [7.346, 0.566, 15.633], [1.993, 0.259, 11.054], [7.327, 7.541, 17.137], [9.258, 5.555, 14.582], [9.056, 7.313, 14.929], [4.756, 4.59, 16.552], [1.456, 3.597, 12.936], [0.393, 0.443, 14.4], [0.156, 2.376, 17.079], [4.216, 6.02, 9.491], [4.138, 0.756, 15.358]]}, "structure_after_r2SCAN": {"cell_angstrom": [10.5, 10.5, 28.0], "elements": "O O O Si O Si O Si O O O Si Si O Si O Si O O Si O O O Si Si O O O Si Si O Si O Si O Si O Si O Si O O Si O Si O O O O Si O O O O O O O O O O Si O Si O Si O O O O O Si O O O O O Hf O Hf Hf Hf Hf O O O O Hf O O Hf O O Hf O O Hf O O Hf O O O Hf O O O O Hf O Hf Hf O O O Hf O Hf O Hf O Hf O O Hf O O O O O O O O O O Hf Hf O Hf O Hf O O Hf O O O O Na Ti Na O Ti O O Na Na O Na Na", "tags": "000101100101110000010110110111000110101010011011010010101100001101010001111121112211212122222212221121112121221222111212111222212112112122122112111111111111111", "positions_angstrom": [[5.747, 2.725, 7.438], [1.735, 3.892, 5.47], [0.318, 4.396, 7.616], [6.2, 3.096, 8.922], [6.294, 5.914, 7.298], [5.106, 4.025, 12.413], [2.184, 4.078, 9.602], [0.259, 4.372, 5.989], [9.318, 0.576, 5.208], [8.097, 5.482, 11.852], [5.131, 6.697, 5.203], [9.724, 8.75, 10.96], [0.873, 4.894, 9.1], [0.572, 1.884, 12.089], [8.843, 1.992, 5.868], [10.344, 5.91, 5.586], [7.461, 5.685, 8.4], [9.013, 8.357, 5.848], [1.593, 8.544, 7.572], [6.724, 9.104, 10.809], [6.5, 4.325, 5.248], [5.666, 8.945, 9.575], [10.004, 10.027, 11.899], [5.953, 2.95, 5.849], [1.588, 8.008, 9.066], [6.54, 7.823, 11.811], [3.918, 0.04, 8.435], [10.251, 5.015, 10.289], [9.717, 5.685, 11.718], [4.282, 9.003, 8.773], [9.634, 3.344, 5.378], [9.035, 6.769, 6.05], [1.346, 0.962, 8.24], [3.402, 3.163, 10.287], [5.96, 2.712, 11.987], [6.416, 5.857, 5.669], [0.428, 8.744, 9.861], [2.049, 9.017, 6.09], [6.729, 1.815, 9.726], [10.226, 0.905, 8.271], [7.014, 6.467, 9.714], [4.352, 7.884, 7.541], [3.193, 3.701, 6.198], [1.498, 6.406, 8.991], [6.822, 6.299, 11.327], [0.735, 9.336, 5.232], [3.069, 8.359, 9.715], [5.513, 5.415, 11.595], [9.304, 1.963, 7.437], [6.864, 1.555, 11.336], [8.743, 6.346, 7.623], [9.842, 10.011, 7.544], [3.57, 3.828, 11.818], [4.4, 3.028, 5.285], [8.26, 8.986, 10.273], [3.531, 5.275, 6.679], [4.822, 3.751, 9.544], [3.243, 1.636, 10.302], [7.236, 1.981, 5.533], [2.794, 10.474, 6.197], [9.833, 9.723, 5.944], [7.792, 6.409, 5.095], [9.864, 1.139, 11.448], [8.382, 1.689, 11.85], [3.943, 6.858, 6.305], [9.818, 1.048, 9.806], [7.516, 4.09, 8.718], [9.895, 7.311, 11.673], [2.828, 7.73, 5.492], [3.059, 2.506, 7.32], [2.815, 0.906, 7.55], [6.409, -0.001, 11.561], [1.559, 7.364, 19.083], [8.568, 2.251, 19.091], [1.346, -0.442, 18.306], [8.556, 7.314, 19.051], [-0.151, 4.99, 22.358], [4.797, 2.193, 19.145], [8.4, 8.044, 16.41], [-0.022, 0.936, 18.664], [1.6, 7.655, 21.254], [6.848, 4.991, 22.358], [5.226, 4.297, 13.949], [7.102, 9.532, 17.255], [6.85, 6.243, 20.775], [7.138, 1.61, 16.82], [8.598, 7.654, 21.256], [1.741, 2.084, 19.166], [6.847, 3.519, 20.971], [5.096, 2.403, 21.26], [-0.152, 8.77, 20.971], [8.597, 3.843, 22.786], [6.85, -0.261, 22.364], [6.846, 0.992, 20.783], [3.28, 1.609, 17.071], [-0.152, -0.262, 22.365], [5.103, 9.092, 22.786], [1.598, 3.841, 22.788], [5.262, 8.616, 17.476], [2.096, 4.79, 18.262], [6.851, 8.772, 20.967], [6.88, 4.169, 17.222], [8.728, 3.276, 17.272], [5.473, 9.25, 15.436], [5.093, 1.035, 22.737], [7.884, 3.746, 14.82], [1.597, 6.283, 22.726], [-0.287, 6.332, 18.675], [5.098, 6.286, 22.728], [3.347, 4.991, 22.356], [6.025, 3.123, 15.586], [3.345, 3.518, 20.968], [8.596, 9.09, 22.789], [8.6, 1.033, 22.737], [1.766, 8.576, 16.933], [4.857, 4.918, 18.714], [3.309, 6.273, 18.692], [1.596, 1.031, 22.739], [6.77, 5.709, 18.599], [5.096, 3.845, 22.782], [3.362, 0.525, 18.692], [3.511, 9.538, 17.32], [3.403, 7.161, 16.879], [1.596, 2.4, 21.263], [-0.152, 6.242, 20.773], [3.349, 6.243, 20.773], [1.601, 9.089, 22.784], [10.316, 5.035, 13.05], [8.601, 6.284, 22.73], [8.906, -0.3, 18.809], [8.858, 4.849, 18.59], [-0.152, 0.991, 20.781], [5.843, 1.336, 14.639], [5.316, -0.344, 18.845], [8.596, 2.403, 21.262], [3.531, 3.355, 18.027], [3.345, 0.992, 20.781], [5.101, 7.655, 21.254], [10.012, 4.597, 16.167], [3.35, -0.262, 22.364], [3.353, 8.771, 20.97], [8.369, 9.603, 15.094], [7.181, 0.598, 18.692], [-0.152, 3.518, 20.971], [5.141, 7.396, 19.121], [-0.201, 7.6, 17.013], [1.57, 9.434, 15.275], [4.654, 6.02, 15.376], [6.782, -0.016, 15.516], [2.148, 0.335, 11.611], [6.682, 6.974, 17.011], [9.137, 5.034, 14.693], [8.501, 6.702, 14.938], [4.345, 3.859, 16.291], [1.532, 3.563, 13.086], [-0.159, 0.308, 15.216], [-0.444, 1.781, 16.915], [3.993, 5.962, 9.692], [3.598, 0.208, 15.326]]}, "run_times": ["melt and quench of 2 cells with the learned potential PET-MAD, 64 runs (159 atoms): 2,550 to 6,234 s each on 4 vCPUs (AMD EPYC, Intel Xeon).", "r²SCAN relaxation, 128 runs (159 atoms): 99 to 938 s each on 16 vCPUs (AMD EPYC, Intel Xeon).", "HSE06 single point, 4 runs (159 atoms): 542 to 815 s each on 16 vCPUs (AMD EPYC, Intel Xeon)."]}